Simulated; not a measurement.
{"step": "Al(Me-amd)Cl2* → AlCl2* + Me-amd*", "abbreviations": {"Me-amd": "N,N'-dimethylacetamidinate, C4H9N2"}, "face": "CoAl(110)", "about": "Part of a network of reactions for the thermal atomic layer deposition of CoAl on itself. The slab was cut from the crystal at rev-vdW-DF2's lattice (a = 2.839 Å), and is 6.2 Å thick, with its lowest 50% of atoms held and Al and Co outermost. It's the face that NiAl and RhAl have lowest in rev-vdW-DF2, and its surface energy is 5% above that of CoAl's own lowest, (210), at the middle of the film's range of chemical potentials. In rev-vdW-DF2's tests of this slab with Cl, CO and an adatom, a finer k-mesh than the energies' moved an energy of adsorption by up to 0.02 eV (0.8%), a wider cell (where the site was the same) by 0.006 eV (0.3%), and more held layers by 0.04 eV (1.9%), where the percentages are of those energies' mean size. The clean slab has no moment in rev-vdW-DF2, but r²SCAN+rVV10 has a magnetic state that is 41 meV an atom lower, which isn't used.", "method": "Plane-wave PAW DFT in our DFT code. rev-vdW-DF2 made the structures and vibrations, from starts that learned potentials proposed, and r²SCAN+rVV10, optB88-vdW and RPBE are single points on those structures. optB88-vdW is close kin to rev-vdW-DF2, so their agreement shows little, and RPBE has no dispersion, so it binds large fragments too weakly. A star marks what is adsorbed. Each fragment is alone in its cell on a clean face, where a film that grows is crowded and rough. Energies are electronic, with no zero-point energy unless they say so. The slab is Al32Co32, with its lowest 32 atoms held, in a cell of 0.91 nm² by 25 Å, with a dipole correction. Its k-mesh is 2×2 shifted for structures and 3×3 shifted for energies, which are extrapolated from a Gaussian smearing of 0.2 eV. Each energy had a search for lower electronic states. rev-vdW-DF2's also tested for a magnet, and the other methods have spin only where it found one. Wavenumbers are with the slab held still, so by the reduced mass the stretch of a bond to one of its atoms is too low, by up to about half where that atom is much the lighter. Reactants and products are each at their lowest found, and apart, from runs that aren't among those timed here. Free molecules and solids were relaxed in rev-vdW-DF2 too, in cells and meshes of their own, and each method has one cutoff for them and the slab. Atoms count as bonded within 1.22 times the sum of their covalent radii plus 0.1 Å, and hollows of different stacking aren't told apart.", "search": "The learned potential PET-MAD began 32 scans, and refined the lowest, which it also tried at 24 other places. Another learned potential climbed from 32 copies of the lowest tops. DFT tried 4 of the lowest paths, and a lower one may exist. Moves between sites and conformers are taken to be faster than the step. One calculator jumped between all these structures, which is the likely cause of any warning on its trajectory's energy.", "known_errors": ["Against 15 barriers of small molecules on Ru, Rh, Ir and NiAl, derived from measurements (three are those of functionals that match molecular beams, one of them RPBE), the mean absolute error was 0.41 eV (46% of the mean size) in rev-vdW-DF2, 0.50 (55%) in r²SCAN+rVV10, 0.35 (39%) in optB88-vdW and 0.16 (18%) in RPBE. On average rev-vdW-DF2 put the 7 from the gas 0.56 eV (77%) too low, the 5 splittings on the surface 0.29 eV (31%) too low and the 3 recombinations 0.28 eV (22%) too high. In rev-vdW-DF2, 29 differences between them of over 0.2 eV (0.87 on average) were 58% off, and 86% had the right sign. So rev-vdW-DF2 missed our pass mark (0.2 eV and 25%, with differences under 50% off and 85% right in sign). RPBE met it. Trends between faces are barely tested. No measured case had a halogen, a precursor or a large ligand, or was on Mo or a silicide.", "In all 26 whole reactions that were checked against tabulated enthalpies (of metal halides, carbonyls and RuO₄), all four methods put the way from the gaseous precursor to the film too far uphill, by a mean 1.6 to 1.9 eV a molecule (47% to 57% of the mean size). Their spread doesn't show this error, and how it's shared among the steps is unknown.", "A random 162 steps were searched again on PET-MAD alone, about three times as hard and from another seed. In rev-vdW-DF2 its top was over 0.1 eV lower (about 14% of a typical barrier) in 24, and that much higher in 11. Only 10 of the lower ones were converged saddles that lead to the products, and those were at most 0.5 eV lower.", "As a test of the program alone, VASP made r²SCAN+rVV10 single points on the same structures for 1099 steps of smaller fragments without spin. Its barriers differed from our DFT code's by a mean 0.004 eV (0.6% of their mean size), and by at most 0.03."], "outcome": "The top is a saddle that was converged on DFT's forces, with a negative curvature along its mode. DFT relaxations from its two sides gave the structures before and after it. Those could stop at 0.05 eV/Å, so either may be a shelf and no true minimum.", "top_above_the_reactants_eV": {"rev-vdW-DF2": 0.17, "r²SCAN+rVV10": 0.3, "optB88-vdW": 0.11, "RPBE": -0.02, "range": "0.32 eV, 213% of their mean size (0.19 eV without RPBE)"}, "top_above_the_free_molecule_eV": {"rev-vdW-DF2": -1.85, "r²SCAN+rVV10": -2.05, "optB88-vdW": -1.9, "RPBE": 0.0, "range": "2.05 eV, 141% of their mean size (0.20 eV without RPBE)", "signs": "too near zero to tell"}, "reaction_energy_eV": {"rev-vdW-DF2": 0.09, "r²SCAN+rVV10": 0.05, "optB88-vdW": 0.17, "RPBE": -0.24, "range": "0.41 eV, 298% of their mean size (0.12 eV without RPBE)", "signs": "differ, but only by RPBE's"}, "rates": {"about": "By transition-state theory, at kT/h over the highest in free energy of the top and the two sides, with no tunnelling, diffusion or count of equivalent paths. Where two fragments meet, a constant is per site, and is to be multiplied by both coverages. The adsorbate's atoms vibrate harmonically on a rigid slab, with imaginary modes and those under 50 cm⁻¹ raised to that, which understates the entropy of what is loosely bound.", "°C": [200, 300, 400], "forward": {"rev-vdW-DF2_zero_point_change_to_the_top_eV": 0.01, "rev-vdW-DF2_prefactor_over_the_top_at_300_°C_per_s": "1.0e+13", "log10_rate_constant_per_s": {"rev-vdW-DF2": [11.1, 11.4, 11.7], "r²SCAN+rVV10": [9.7, 10.3, 10.7], "optB88-vdW": [11.7, 12.0, 12.1], "RPBE": [13.0, 13.1, 13.1], "range": [3.3, 2.8, 2.4], "range_without_RPBE": [2.0, 1.7, 1.4]}}, "backward": {"rev-vdW-DF2_zero_point_change_to_the_top_eV": 0.0, "rev-vdW-DF2_prefactor_over_the_top_at_300_°C_per_s": "1.0e+12", "log10_rate_constant_per_s": {"rev-vdW-DF2": [11.1, 11.3, 11.4], "r²SCAN+rVV10": [9.3, 9.8, 10.1], "optB88-vdW": [12.6, 12.5, 12.4], "RPBE": [9.5, 10.0, 10.4], "range": [3.3, 2.7, 2.3], "range_without_RPBE": [3.3, 2.7, 2.3]}}, "from_the_gas": {"about": "Of an ideal gas that is trapped at every collision, and then either leaves or takes this step, on 15 sites a nm².", "collisions_per_site_and_s_at_10_Pa": [6000.0, 5400.0, 5000.0], "log10_chance_per_collision": {"rev-vdW-DF2": [0.0, 0.0, 0.0], "r²SCAN+rVV10": [0.0, 0.0, 0.0], "optB88-vdW": [0.0, 0.0, 0.0], "RPBE": [-8.1, -7.9, -7.7], "range": [8.1, 7.9, 7.7], "range_without_RPBE": [0.0, 0.0, 0.0]}}}, "in_rev-vdW-DF2": {"apart": {"Al(Me-amd)Cl2*": "Al to 2 Al and 1 Co; N to 1 Al and 1 Co; Cl to 1 Co", "AlCl2*": "Al to 2 Al and 1 Co; Cl to 1 Co", "Me-amd*": "N to 1 Co (×2)"}, "along_the_path": {"before": {"eV_against_the_top_on_the_structures_mesh": -0.06, "parting_Al1–N6_Å": 2.16, "bonded": "Al to 2 Al and 1 Co; N to 1 Al; N to 1 Co"}, "top": {"eV_against_the_top_on_the_structures_mesh": 0.0, "parting_Al1–N6_Å": 2.71, "bonded": "Al to 1 Al and 1 Co; N to 1 Al; N to 1 Co"}, "after": {"eV_against_the_top_on_the_structures_mesh": -0.22, "parting_Al1–N6_Å": 3.84, "bonded": "Al to 2 Al and 1 Co; N to 1 Al and 1 Co; N to 1 Co"}}, "at_the_top": {"bonds_to_the_slab_Å": {"Al1–Co(s)": [2.26], "Al1–Al(s)": [3.03], "N6–Al(s)": [1.98], "N12–Co(s)": [1.96]}, "own_bonds_Å": {"C2–N6": 1.47, "N6–C7": 1.35, "C7–C8": 1.5, "C7–N12": 1.33, "N12–C13": 1.47, "Al1–Cl17": 2.17, "Al1–Cl18": 2.17}, "bader_charge_e": -0.28, "bader_charges_e": {"Al1": 2.03, "C2": 0.3, "N6": -1.38, "C7": 1.0, "C8": 0.01, "N12": -1.11, "C13": 0.3, "Cl17": -0.82, "Cl18": -0.82}, "work_function_eV": {"clean": 5.0, "with_it": 4.58}, "d_band_centre_of_the_bonded_atoms_when_clean_eV": -0.72, "largest_move_of_a_slab_atom_Å": 0.19, "wavenumbers_cm-1": "84i 24 45 53 88 100 107 117 123 137 160 208 211 220 246 259 285 329 371 451 453 456 528 554 624 807 947 1002 1020 1064 1088 1092 1117 1138 1337 1353 1362 1405 1405 1412 1421 1438 1442 1460 1484 2799 2897 2905 2950 2965 2998 3010 3022 3067", "structure_Å": "Al1 0.00 0.00 2.05; C2 2.99 1.18 2.93; H3 2.60 2.05 2.38; H4 4.08 1.33 3.06; H5 2.50 1.17 3.91; N6 2.71 -0.03 2.14; C7 2.99 -1.24 2.69; C8 3.33 -1.32 4.16; H9 3.83 -2.26 4.41; H10 4.00 -0.50 4.43; H11 2.42 -1.23 4.77; N12 2.96 -2.32 1.92; C13 2.83 -3.62 2.59; H14 2.40 -3.53 3.60; H15 3.79 -4.15 2.64; H16 2.13 -4.25 2.01; Cl17 -0.36 1.74 3.31; Cl18 -0.19 -1.74 3.33; Al(s) 2.39 0.05 0.19; Co(s) -0.05 0.03 -0.21; Co(s) 3.19 -2.33 -0.03"}}, "notes": ["No barrier was sought between the gas and its adsorbed state.", "In optB88-vdW the top lies below the reactants or the products, so the barrier is only the rise to the higher of those."], "run_times": ["a search for a fragment's poses with the learned potential PET-MAD (82 atoms): 705 s on 16 vCPUs (Intel Xeon).", "a search for a step's saddles with the learned potential PET-MAD (82 atoms): 843 s on 16 vCPUs (Intel Xeon).", "rev-vdW-DF2 search for a saddle and its ends in our DFT code, with the learned potential PET-MAD choosing the steps, 2 runs (82 atoms): 303 to 1,163 s each on 16 vCPUs (Intel Xeon).", "rev-vdW-DF2 relaxation of a slab in our DFT code (64 atoms): 17 s on 16 vCPUs (AMD EPYC).", "rev-vdW-DF2 single point on a slab in our DFT code, with a search for lower electronic states, 3 runs (64 to 82 atoms): 11 to 577 s each on 16 vCPUs (AMD EPYC, Intel Xeon).", "r²SCAN+rVV10 single point on a slab in our DFT code, with a search for lower electronic states, 2 runs (64 to 82 atoms): 66 to 215 s each on 16 vCPUs (AMD EPYC, Intel Xeon).", "optB88-vdW single point on a slab in our DFT code, with a search for lower electronic states, 2 runs (64 to 82 atoms): 23 to 33 s each on 16 vCPUs (AMD EPYC).", "RPBE single point on a slab in our DFT code, with a search for lower electronic states, 2 runs (64 to 82 atoms): 18 to 25 s each on 16 vCPUs (AMD EPYC).", "searches for saddles and their ends with a learned potential, and not DFT (82 atoms): 27 s on one shared H100.", "rev-vdW-DF2 force constants of an adsorbate by finite differences in our DFT code, 3 runs (82 atoms): 348 to 1,686 s each on 16 vCPUs (AMD EPYC, Intel Xeon)."]}